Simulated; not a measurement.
{"formula": "MgB2", "space_group": "P6/mmm", "property": "sound speeds, the Debye temperature, and rough estimates of the thermal conductivity", "method": {"name": "Christoffel's equation for sound, starting from the crystal as relaxed in LAK", "program": "VASP 6.6.1", "run_in": "LAK", "by_quantity": ["Debye temperature, longitudinal speed of sound, transverse speed of sound: LAK, from the elastic constants"], "in_general": "The elastic constants, from strained cells in the ground state's own method, give the speeds and the Debye temperature. Cahill's model gives the conductivity of a glass, and Slack's formula a rough one for the crystal, with no scattering calculated and the anharmonicity guessed from Poisson's ratio. In our test on 51 measured crystals, with r²SCAN's elastic constants, Slack's was typically off by a factor of 2.6, either way. The ground state's own program gives the stresses. Our own scripts fit the elastic constants to them, and apply the published formulas."}, "structure": {"cell": {"a": 3.068, "c": 3.482}, "sites": [["Mg", "1a", 0, 0, 0], ["B", "2d", "1/3", "2/3", 0.5]], "relaxed_in": "LAK", "starting_structure": "a measured one from the Crystallography Open Database"}, "values": {"longitudinal_sound_speed_of_a_polycrystal_in_km/s": 11.16, "shear_sound_speed_of_a_polycrystal_in_km/s": 7.02, "Debye_mean_of_the_sound_speeds_in_km/s": 7.53, "highest_sound_speed_in_any_direction_in_km/s": 13.09, "lowest_sound_speed_in_any_direction_in_km/s": 5.47, "acoustic_impedance_of_a_polycrystal_in_MRayl": 30.0, "Debye_temperature_from_the_elastic_constants_in_K": 1060, "least_lattice_thermal_conductivity_at_300_K_by_Cahill's_model_in_W/(m_K)": 1.76, "lattice_thermal_conductivity_at_300_K_by_Slack's_formula_in_W/(m_K)": null}, "notes_on_the_results": {"notes": ["Sound, from the elastic constants by VASP's LAK: in a polycrystal 11.16 km/s lengthwise and 7.02 in shear, from a bulk modulus of 158 GPa, a shear modulus of 132 GPa and a density of 2.69 g/cm³. Its acoustic impedance is 30.0 MRayl.", "The three waves' speeds in km/s are 13.09, 8.69 and 5.47 along a; 10.28, 5.47 and 5.47 along c. Over all directions they range from 5.47 to 13.09.", "Debye temperature: 1060 K, from a mean speed of 7.53 km/s, which is over the single crystal's directions and weights the slowest waves most.", "Cahill's model gives 1.76 W/(m K) at 300 K for the conductivity that its lattice would have as a glass, which is roughly the least that it could have.", "In LAK it is a metal, whose electrons carry and scatter heat, so Slack's estimate is left out."]}, "run_times": {"this_calculation": ["The learned potential PET-OMat, finite-difference Hessian to precondition DFT's relaxation, 4 runs (3 atoms): 1 to 10 s each on 4 vCPUs (AMD EPYC), summing to 21 s.", "VASP, LAK relaxation in a fixed cell for the elastic constants, 4 runs (3 atoms, 12,096 k-points): from 35 s (1 step) to 7.4 min (4 steps) on 16 vCPUs, summing to 13 min.", "Together these used 3.6 vCPU-hours."]}}